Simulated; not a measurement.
{"formula": "Ta2VF12", "space_group": "P-1", "property": "lattice thermal conductivity", "of": {"temperature_K": 600}, "method": {"name": "the phonons' Boltzmann equation with three-phonon, four-phonon and isotope scattering but none by spins, and wave-like tunnelling between branches, on forces from r²SCAN+U+rVV10", "program": "The DFT code, phono3py 4.13 and FourPhonon 1.3, with our own scripts for the force constants", "known_error": "In our tests near 300 K, some in PBEsol, crystals that were too anharmonic for this method or had imaginary modes came out at 0.3 to 4 times the measured value."}, "notes": ["Ta and V are ordered here on sites with like surroundings, over which a real sample may mix them at random. The conductivity is the ordered model's. Scattering by disorder is left out, so the disordered alloy's may be several times lower, above all where it mixes unlike masses.", "The forces are those of the ferromagnetic state that was calculated, at 0 K. Heat that the spins carry is left out, and so is their scattering of phonons. That scattering would lower the lattice's part, above all where the spins are disordered. In our test at 300 K, MnF₂, MnO and MnTe, and NiO and Fe₂O₃ with a U, came out at 0.7 to 1.4 times their measured conductivities, but Cr₂O₃ at 3.4 times.", "An element's sites are numbered in the order in which the structure lists them.", "Wavevectors q are in the reciprocal axes of the conventional cell.", "The values leave out spin–orbit coupling.", "The remaining notes are on the crystal's structure and ground state.", "In our tests on five chlorides and bromides, the gap in r²SCAN with a U was up to 1.5 eV too narrow. We have tested no fluoride, whose gap may be several eV too narrow.", "With spin–orbit coupling a gap in r²SCAN+U+rVV10 is usually too narrow, so it needn't be nearer the real one than the gap without.", "r²SCAN+U+rVV10 can choose the wrong magnetic order, or give one to a crystal that really has none."], "caution": "Some of these results are doubtful; see the notes after them.", "structure": {"cell": {"a": 4.986, "b": 5.422, "c": 8.702, "alpha": 74.42, "beta": 90.01, "gamma": 63.45}, "sites": [["Ta", "2i", 0.2603, 0.517, 0.7269], ["V", "1a", 0, 0, 0], ["F", "2i", 0.0293, 0.2628, 0.4528], ["F", "2i", 0.0066, 0.7367, 0.8653], ["F", "2i", 0.0675, 0.2681, 0.8019], ["F", "2i", 0.4597, 0.7391, 0.0691], ["F", "2i", 0.4499, 0.7475, 0.7087], ["F", "2i", 0.5358, 0.2652, 0.6283]], "relaxed_in": "r²SCAN+U+rVV10 (U = 1 eV on V)", "starting_structure": "a guess, made by putting other elements into another crystal's structure, and relaxing or resizing it with learned potentials"}, "values": {"conductivity_W_per_m_K": null}, "ground_state": {"method": "r²SCAN+U+rVV10", "program": "dft", "energy_above_hull_meV_per_atom": 0, "magnetic_order": "ferromagnetic", "kind_of_order_is_decided_in_this_method": false}, "notes_on_the_results": {"notes": ["The conductivity isn't settled, since at 600 K the calculated widths of its phonons are on average 12.7% of their frequencies, and we trust this perturbation theory only up to 8%. Without four-phonon scattering, whose calculated rates are unsure once they are so high, the mean width would be 5.7%. The fitted force constants give no imaginary phonon.", "Much of the heat would pass by tunnelling between modes, which this method overestimates in a crystal of weakly bound layers, chains or molecules. The solution itself came to 0.88 W/(m K), as a mean over directions. That and the figures below may be far off, and count as no values. In our tests, crystals that were too anharmonic mostly came out at 0.4 to 0.9 times their measured conductivities, but CuI at 4 times. The force constants were fitted to the forces in 142 randomly displaced supercells, with Born charges found by perturbation theory with PBEsol+U, on the crystal as relaxed in that, with a U of 2.4 eV on V.", "By direction, the solution came to 0.89 W/(m K) along a, 0.99 along b and 0.76 along c, and its principal values are 0.74, 0.89 and 1.01. The lowest lies 2° from the normal to a and b. The lowest isn't settled, since much of it is tunnelling between modes, which this method overestimates across weakly bound layers or chains.", "The heat capacity is 2.91 MJ/(m³ K). In displacements as large as classical thermal motion's, the cubic forces are 26% of the harmonic ones. The strongest bonds set that figure, which says little of a loosely held atom. Over all the modes, most of which carry little heat, the phonons' widths are on average 12.7% of their frequencies, and would be 5.7% without four-phonon scattering. Four-phonon collisions make 39% of the scattering of those that carry the heat.", "Half of the heat is carried by phonons below 40 cm⁻¹, and nine tenths below 289, in a spectrum that reaches 729 and whose widest gap runs from 377 to 503. Half is carried by free paths of over 2.6 nm, in modes that hold 1.4% of the heat capacity. Half is carried by phonons that are faster than 1.6 km/s, and half by those that live longer than 1.7 ps. These medians follow whichever modes still carry the heat, so more scattering can raise them.", "By frequency, in steps of 100 cm⁻¹ from zero, the shares of the heat are 75, 7, 9, 2, 0 and 5%, with 2% above 600. By branch, counted from the lowest at each wavevector, the first 6 carry 24, 24, 21, 3, 2 and 1%, and the other 39 together 26%.", "These are the 8 modes with the largest shares of the heat on this mesh of 495 wavevectors, each with its number of equivalent wavevectors, its frequency, speed and lifetime, and their joint share: branch 3 at q = (0, 1/9, 0), ×2, 25 cm⁻¹, 3.0 km/s, 6.3 ps, 2.2%; branch 1 at q = (0, 1/9, 0), ×2, 15 cm⁻¹, 2.0 km/s, 13 ps, 2.1%; branch 3 at q = (1/11, 1/9, 0), ×2, 23 cm⁻¹, 3.0 km/s, 5.2 ps, 1.8%; branch 2 at q = (1/11, 1/9, 0), ×2, 15 cm⁻¹, 2.0 km/s, 11 ps, 1.8%; branch 2 at q = (1/11, 0, 0), ×2, 13 cm⁻¹, 2.0 km/s, 11 ps, 1.7%; branch 2 at q = (0, 1/9, 0), ×2, 15 cm⁻¹, 1.9 km/s, 10 ps, 1.4%; branch 3 at q = (1/11, 0, 0), ×2, 18 cm⁻¹, 2.6 km/s, 5.9 ps, 1.4%; branch 3 at q = (0, 0, 1/5), ×2, 21 cm⁻¹, 2.6 km/s, 4.3 ps, 1.3%. The modes nearest Γ also stand for the longer waves that the mesh misses, so their shares, and those of the lowest frequencies, depend on the mesh. The four-phonon rates are sampled at random, so the lifetime and share of a mode that is scattered mostly that way can be far off.", "It would be 37% higher without four-phonon scattering, the same with one isotope of each element, and the same by relaxation times, which treat every collision as resisting the flow. Tunnelling between modes gives 58% of it, or 0.51 W/(m K), which is left out of the shares of the heat above. Our own correction for the longest sound waves, which phono3py's mesh samples poorly, gives 5% of the conductivity. In grains of 100 nm, whose walls scatter every phonon, it is 0.86 W/(m K), or 98% as much. That includes 0.51 W/(m K) of tunnelling, which was calculated again with the walls' scattering added to the modes' widths. Of the heat in those grains, tunnelling aside, half is carried below 42 cm⁻¹ and nine tenths below 306, and the lowest three branches carry 66%. Tunnelling isn't calculated again for the mean values without four-phonon scattering and with one isotope of each element, but is held at 0.51 W/(m K).", "By the fitted force constants, the lowest optical mode at Γ is 67 cm⁻¹, with 54% of its kinetic energy on Ta and 46% on F (21% on F5); and the lowest mode of the waves that double the cell, at q = (0, 0, 1/2), is 22 cm⁻¹, moving the atoms mostly along b, with 55% of its kinetic energy on Ta and 35% on F. Under 40 cm⁻¹ the fit can be off by tens of cm⁻¹, and can hide a weak instability. A mode can be low because its atoms are heavy, so these shares needn't show which atom is held most loosely.", "At 600 K its phonons are strongly damped. Heat then also shifts their frequencies, which is left out, and can change the value by a third or more.", "A separate calculation of its harmonic spectrum, by frozen waves, found no imaginary mode at its own wavevectors.", "The remaining notes are on the crystal's structure and ground state.", "The crystal's relaxation moved far from the starting structure.", "The magnetic order is undecided, since the lowest states are too close to rank with confidence.", "The gap depends on the order: in r²SCAN+U+rVV10 and on the same k-points, another state, with opposed spins and no net moment, has a gap that is 0.06 eV wider."]}, "run_times": {"this_property": ["Drawing of randomly displaced supercells: 3 s on 4 vCPUs (AMD EPYC).", "r²SCAN+U+rVV10 single point, 146 runs (spin-polarised): from 10 s (45 atoms, 6 k-points) to 34 s (75 atoms, 2×2×2 k-mesh) on 16 vCPUs, summing to 48 min.", "PBEsol+U single point (15 atoms, 60 k-points, spin-polarised): 16 s on 4 vCPUs (AMD EPYC).", "PBEsol+U relaxation, 3 runs (15 atoms, spin-polarised): from 9 s (50 k-points, 2 steps) to 57 s (60 k-points, 24 steps) on 16 vCPUs (AMD EPYC), summing to 85 s.", "PBEsol+U single point with band energies, 2 runs (15 atoms, 168 k-points, spin-polarised): 19 s (bands at 73 k-points) and 33 s (bands at 134 k-points) on 16 vCPUs (AMD EPYC).", "PBEsol+U DFPT permittivity and Born charges with their ground state (15 atoms, 75 k-points, further k-points of its own for the field's response, spin-polarised): 47 s on 16 vCPUs (AMD EPYC).", "phono3py and FourPhonon, phonon Boltzmann transport with three-phonon scattering and randomly sampled four-phonon processes, after a fit of force constants to given forces (15 atoms, 495 three-phonon q-points): 11 min on 16 vCPUs (AMD EPYC).", "Together these used 16 vCPU-hours."]}}